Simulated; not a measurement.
{"formula": "Tl2UPuS4", "space_group": "P2/m", "property": "plasma frequency and Fermi velocity", "method": {"name": "r²SCAN+rVV10", "program": "The DFT code and BoltzTraP2 26.3.1", "known_error": "In our tests on 28 metals, its plasma frequencies missed the measured ones by 13% in the median and were mostly too high, most of all in the magnets Fe and FeSn, at 1.7 and 2.6 times the measured."}, "notes": ["BoltzTraP2 interpolated the bands from 364 irreducible k-points. The sums over the Fermi surface are at 300 K, without spin–orbit coupling. The plasma frequency is Drude's, unscreened. All electrons are taken to have one mean free path λ, which isn't calculated. Correlations that make electrons heavier are left out.", "In reality an actinide's 5f bands are much changed by spin–orbit coupling and by correlation, which are left out, so these figures are only a rough guide wherever those bands reach the Fermi level.", "These are the figures of the magnetic order that is given, and can change much with that order.", "The remaining notes are on the crystal's structure and ground state.", "A partly filled 5f shell has several states in r²SCAN, and a calculation can end in one that is up to 0.1 eV per atom above the lowest, with another gap and another ranking of the magnetic orders.", "The ground state's moments on uranium and plutonium are the spins alone, without the orbital moments that spin–orbit coupling brings. The real moments on uranium and plutonium, and their order, may be quite different, or they may vanish.", "r²SCAN+rVV10 can give a metal moments that are too large, or that the real one lacks, and can choose the wrong order."], "caution": "Some of these results are doubtful; see the notes after them.", "structure": {"cell": {"a": 7.098, "b": 4.078, "c": 7.816, "beta": 107.74}, "sites": [["Tl", "1a", 0, 0, 0], ["Tl", "1e", 0.5, 0.5, 0], ["U", "1f", 0, 0.5, 0.5], ["Pu", "1g", 0.5, 0, 0.5], ["S", "2m", 0.2317, 0, 0.7031], ["S", "2n", 0.2635, 0.5, 0.2973]], "relaxed_in": "r²SCAN+rVV10", "starting_structure": "a calculated one from the Alexandria database"}, "values": {"plasma_frequency_eV": 1.02, "rms_fermi_velocity_1e5_m_per_s": 1.73, "resistivity_times_mean_free_path_1e-16_ohm_m2": 109, "lowest_plasma_frequency_eV": 0.03, "highest_plasma_frequency_eV": 1.69, "resistivity_times_mean_free_path_along_best_axis_1e-16_ohm_m2": 45.9, "resistivity_times_mean_free_path_along_worst_axis_1e-16_ohm_m2": null}, "ground_state": {"method": "r²SCAN+rVV10", "program": "dft", "energy_above_hull_meV_per_atom": 32, "magnetic_order": "antiferromagnetic", "kind_of_order_is_decided_in_this_method": false}, "notes_on_the_results": {"notes": ["The plasma frequency is 1.69 eV along b, 0.52 along a and 0.03 normal to the ab plane, with a root mean square of 1.02. On their own k-mesh, these sums have 0.36 states per eV and atom at the Fermi level.", "The resistivity times λ is 45.9 × 10⁻¹⁶ Ω m² along b, 173 along a and 22000 normal to the ab plane, with a harmonic mean of 109. A product of over 999 isn't given as a value, since it is only rough, and the k-mesh's noise can make it far too low.", "A plasma frequency under 0.2 eV may be mostly the k-mesh's noise.", "The remaining notes are on the crystal's structure and ground state.", "The magnetic order is undecided, since the lowest states are too close to rank with confidence.", "r²SCAN puts the filled 5f levels of uranium and plutonium too high and the empty ones too low, which can close a gap.", "Spin–orbit coupling takes the ground state's density of states at the Fermi level from 0.32 to 0.18 per eV per atom."]}, "run_times": {"this_property": ["r²SCAN+rVV10 single point with band energies, 5 runs (16 atoms, 224 k-points, spin-polarised): from 7.1 min (bands at 320 k-points) to 20 min (bands at 154 k-points) on 16 vCPUs (Intel Xeon), summing to 55 min.", "BoltzTraP2, band interpolation and Boltzmann transport, 3 runs (16 atoms, 12 bands): from 2 s (52 irreducible k-points) to 3 s (364 irreducible k-points) on 4 vCPUs (Intel Xeon), summing to 7 s.", "Together these used 15 vCPU-hours."]}}